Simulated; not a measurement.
{"formula": "TlGdCu2F8", "space_group": "I422", "property": "relaxed structure and formation energy", "method": {"name": "r²SCAN", "program": "our DFT code", "known_error": "On oxides and halides in our tests, it missed measured formation enthalpies by 0.07 eV per atom and volumes by 1% on average. Its competing phases and elements may have used any of our builds. Put on one zero, their energies agreed within 0.13 meV per atom in nine of ten, but about one magnetic run in fifty ended in another state."}, "notes": ["A learned potential took the relaxation's first steps, and DFT finished it. No distortion of lower symmetry was looked for, except any that an order of spins or orbitals brings, so the crystal may be unstable against one.", "The values with spin–orbit coupling rest on a further run, with no atom moved and the spins started along c. All the others leave it out. In our tests on six compounds, our DFT code and VASP differed by 0.01 eV per atom on average in the coupling's effect on the formation energy.", "The hull is built from a list of measured and predicted phases of these elements, in the same method. Most of those were relaxed by a learned potential and then loosely by DFT, which in a few left the potential's cell as it was.", "In our tests the cohesive energies of 22 transition metals missed by 0.4 eV per atom on average, and a compound carries its elements' errors in proportion.", "Without spin–orbit coupling, which lowers free atoms of Tl, Pb, Bi and Po, the cohesive energy is too high.", "Through its 8 F, Tl shares edges with 4 Gd, and corners with 8 Cu. Through its 8 F, Gd shares edges with 4 Tl, and corners with 8 Cu. Through its 4 F, Cu shares corners with 4 Tl and 4 Gd.", "Our list of phases has no other structure of this formula, so none was compared.", "r²SCAN can choose the wrong magnetic order, or give one to a crystal that really has none."], "caution": "Some of these results are doubtful; see the notes after them.", "structure": {"cell": {"a": 5.85, "c": 10.286}, "sites": [["Tl", "2a", 0, 0, 0], ["Gd", "2b", 0, 0, 0.5], ["Cu", "4d", 0, 0.5, 0.25], ["F", "16k", 0.1303, 0.3041, 0.6246]], "relaxed_in": "r²SCAN", "before_relaxation": {"source": "a calculated one, made by putting other elements into a structure from the Materials Project or the Crystallography Open Database and relaxing it with the learned potential PET-OMat", "space_group": "I422", "cell": {"a": 5.932, "c": 10.385}, "sites": [["Tl", "2a", 0, 0, 0], ["Gd", "2b", 0, 0, 0.5], ["Cu", "4d", 0, 0.5, 0.25], ["F", "16k", 0.1299, 0.3036, 0.6241]]}}, "values": {"formation_energy_eV_per_atom": -2.686, "energy_above_hull_meV_per_atom": 38, "cohesive_energy_eV_per_atom": 4.43, "band_gap_eV": 1.84, "gap_is_direct": false, "least_direct_gap_eV": 1.88, "density_g_per_cm3": 6.04, "volume_Å3_per_atom": 14.67, "magnetic_order": "ferromagnetic", "kind_of_order_is_decided_in_this_method": false, "net_moment_μB_per_formula_unit": 9.0, "formation_energy_with_spin_orbit_eV_per_atom": -2.669, "band_gap_with_spin_orbit_eV": 1.83, "dimensions_of_bonding": 3, "is_polar": false, "nearest_neighbours_Å": {"Cu–F": 1.89, "Gd–F": 2.32, "Tl–F": 2.76}, "neighbours": {"Tl": "8 F at 2.76 Å", "Gd": "8 F at 2.32 Å [GdF₈ square antiprism]", "Cu": "4 F at 1.89 Å [CuF₄, with angles of 89, 94 and 163°]", "F": "1 Cu at 1.89 Å, 1 Gd at 2.32 Å and 1 Tl at 2.76 Å"}, "shortest_distances_of_other_pairs_Å": {"Tl–Cu": 3.89, "Gd–Cu": 3.89}, "lowest_mixture_of_other_formulas": [{"formula": "TlCuF3", "space_group": "I4/mcm", "share_of_atoms": 0.417, "formation_energy_eV_per_atom": -1.91, "structure_is_from": "our own calculations"}, {"formula": "GdF3", "space_group": "Pnma", "share_of_atoms": 0.333, "formation_energy_eV_per_atom": -4.412, "structure_is_by_analogy": true}, {"formula": "CuF2", "space_group": "P2_1/c", "share_of_atoms": 0.25, "formation_energy_eV_per_atom": -1.833, "structure_is_from": "the Materials Project"}], "energy_above_that_mixture_meV_per_atom": 38}, "notes_on_the_results": {"notes": ["The formation energy is relative to hcp Tl, ferromagnetic hcp Gd, fcc Cu and F₂ molecules.", "The magnetic order is undecided, since the lowest states are too close to rank with confidence.", "The gap depends on the order: in r²SCAN and on the same k-points, another state, with opposed spins and no net moment, has a gap that is 0.11 eV wider.", "The band gap is indirect, from a point near k = (0.33, 0, 1) to the zone-boundary point k = (0.5, 0.5, 0). Both edges of the gap belong to the minority spin. The least direct gap within one spin lies at the zone-boundary point k = (0.5, 0.5, 0). Here k is in the reciprocal axes of the conventional cell.", "Without a U, the gap in r²SCAN of a compound with moments on an open d shell can be several times too narrow."]}, "run_times": {"relaxation_and_ground_state": ["Our DFT code, r²SCAN single point, 9 runs (spin-polarised): from 7 s (12 atoms, 32 k-points, light settings) to 21 s (24 atoms, 16 k-points, light settings) on 4 vCPUs (AMD EPYC), summing to 2.0 min.", "Our DFT code, r²SCAN single point, 2 runs (24 atoms, 32 k-points, spin-polarised, light settings): 9 to 13 s each on 16 vCPUs.", "Our DFT code, r²SCAN relaxation (12 atoms, 75 k-points, spin-polarised, 6 steps): 17 s on 4 vCPUs (AMD EPYC).", "Our DFT code, r²SCAN relaxation, 5 runs (spin-polarised, 2 steps): from 10 s (12 atoms, 256 k-points) to 47 s (24 atoms, 128 k-points) on 16 vCPUs, summing to 2.1 min.", "Our DFT code, r²SCAN single point with band energies (12 atoms, 256 k-points, bands at 40 k-points, spin-polarised): 15 s on 16 vCPUs (Intel Xeon).", "Our DFT code, r²SCAN single point with band energies, 2 runs (12 atoms, bands at 13 k-points, spin-polarised): 12 s (32 k-points) and 31 s (256 k-points) on 4 vCPUs (AMD EPYC).", "Our DFT code, r²SCAN+SOC single point with band energies (12 atoms, 32 k-points, bands at 13 k-points): 15 s on 16 vCPUs (Intel Xeon).", "Together these used 60 vCPU-minutes."]}}